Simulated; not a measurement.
{"formula": "AgFeF4", "space_group": "Cmcm", "property": "dielectric response", "method": {"name": "r²SCAN+U (U = 2.5 eV on Fe) finite displacements for the vibrations and the Born charges, by forces and Berry phases, and HSE06 perturbation theory for the electronic permittivity, at 0 K, in its magnetic order and averaged over that order's domains", "program": "dft", "known_error": "In our tests of this method on magnetic insulators in which HSE06 gave a value, most of them with a U, the electronic permittivity was typically 5% from the measured one (12 crystals, whose mean errors reached 10%), and the static one typically 7% (15, many measured at room temperature, whose mean errors reached 21%)."}, "notes": ["Perturbation theory here doesn't take r²SCAN with spin, so the electronic permittivity is HSE06's, on the same structure.", "The indices and the reflectance, at normal incidence, hold well below the gap and above the vibrations, and the polarisability is by Clausius and Mossotti's relation. A single permittivity is a mean over directions, and the single index and the reflectance follow from the mean electronic permittivity. The principal indices are listed lowest first, and the birefringence is their spread.", "Tensors have x along a and y in the plane of a and b, and a Born tensor is that of the atom at its site's listed position, with a row for each direction of the field. An element's sites are numbered in the structure's order.", "The listed frequencies are harmonic, at Γ and transverse, with each degenerate set given once. Stability away from Γ wasn't calculated.", "The remaining notes are on the crystal's structure and ground state.", "In our tests on five chlorides and bromides, the gap in r²SCAN with a U was up to 1.5 eV too narrow. We have tested no fluoride, whose gap may be several eV too narrow.", "r²SCAN+U can choose the wrong magnetic order, or give one to a crystal that really has none."], "values": {"static_permittivity": 8.85, "electronic_permittivity": 2.65, "ionic_permittivity": 6.2, "refractive_index": 1.63, "principal_refractive_indices": [1.62, 1.623, 1.643], "birefringence": 0.023, "reflectance_below_the_gap": 0.057, "electronic_polarisability_Å3_per_formula_unit": 7.0, "static_permittivity_tensor": [[7.94, 0, 0], [0, 8.35, 0], [0, 0, 10.3]], "electronic_permittivity_tensor": [[2.64, 0, 0], [0, 2.7, 0], [0, 0, 2.62]], "born_charges_e": [{"site": "Ag", "mean": 1.38, "tensor": [[1.39, 0, 0], [0, 1.3, 0], [0, 0, 1.46]]}, {"site": "Fe", "mean": 3.64, "tensor": [[3.67, 0, 0], [0, 3.61, -0.07], [0, -0.13, 3.64]]}, {"site": "F1", "mean": -1.29, "tensor": [[-2.49, 0, 0], [0, -0.69, 0.08], [0, 0.08, -0.7]]}, {"site": "F2", "mean": -1.29, "tensor": [[-0.62, 0, 0], [0, -1.0, 0], [0, 0, -2.25]]}, {"site": "F3", "mean": -1.22, "tensor": [[-0.98, 0, 0], [0, -1.61, -0.13], [0, -0.29, -1.07]]}], "infrared_active_frequencies_cm-1": [76, 80, 80, 92, 141, 144, 168, 190, 195, 209, 228, 237, 272, 386, 479, 495, 513, 516], "permittivity_that_each_adds": [0.55, 0.11, 0.14, 1.29, 0.0, 0.19, 0.0, 1.27, 0.01, 1.32, 0.1, 0.07, 0.07, 0.13, 0.24, 0.08, 0.3, 0.31], "other_optical_frequencies_cm-1": [68, 71, 74, 86, 164, 172, 176, 178, 190, 227, 291, 412, 479, 512, 554], "highest_polar_longitudinal_frequency_cm-1": 618}, "structure": {"cell": {"a": 3.886, "b": 11.3, "c": 7.513}, "sites": [["Ag", "4c", 0, 0.2771, 0.25], ["Fe", "4a", 0, 0, 0], ["F", "4b", 0, 0.5, 0], ["F", "4c", 0, 0.0492, 0.25], ["F", "8f", 0, 0.1624, 0.5636]], "relaxed_in": "r²SCAN+U (U = 2.5 eV on Fe)", "starting_structure": "a calculated one, made by putting other elements into a structure from the Materials Project or the Crystallography Open Database and relaxing it with the learned potential PET-OMat"}, "ground_state": {"method": "r²SCAN+U", "program": "dft", "energy_above_hull_meV_per_atom": 11, "magnetic_order": "antiferromagnetic"}, "notes_on_the_results": {"notes": ["Of the 6.20 that the ions add to the mean permittivity, 1.32 comes from the vibration at 209 cm⁻¹ (kinetic energy 67% F and 31% Fe), 1.29 from that at 92 cm⁻¹ (52% Ag, 38% F and 11% Fe) and 1.27 from that at 190 cm⁻¹ (62% F and 38% Fe). The lowest vibration that adds 0.1 or more is at 76 cm⁻¹ (49% Ag, 29% F and 22% Fe), and adds 0.55. The polar vibrations' mean frequency, weighted by what each adds and taken over inverse squares, is 129 cm⁻¹.", "The lowest optical vibration's kinetic energy is 97% Ag, and the highest one's 100% F.", "The structure's symmetry forbids piezoelectricity.", "For comparison, the crystal was relaxed again and calculated wholly in PBEsol, with a U of 3.5 eV on Fe. Its volume there is 0.4% smaller. Its gap on the k-mesh is then 1.42 eV. That gives a mean electronic permittivity of 3.47 and a static one of 11.2, with the lowest vibration at 60 cm⁻¹. That relaxation, and any run in PBEsol with phonons or Berry phases, count in this record's times, but not in its values."]}, "run_times": {"this_property": ["r²SCAN+U finite-difference Γ-point phonons with their ground state (24 atoms, 48 k-points, spin-polarised): 8.1 min on 16 vCPUs (AMD EPYC).", "r²SCAN+U single point with Berry-phase polarisation, 21 runs (24 atoms, 80 k-points, spin-polarised): 29 s to 2.0 min each on 16 vCPUs, summing to 14 min.", "HSE06 single point (24 atoms, 16 k-points, spin-polarised): 28 s on 16 vCPUs (AMD EPYC).", "HSE06 DFPT permittivity and Born charges with their ground state (24 atoms, 16 k-points, further k-points of its own for the field's response, spin-polarised): 5.2 min on 32 vCPUs (AMD EPYC).", "PBEsol+U single point (24 atoms, 24 k-points, spin-polarised): 17 s on 4 vCPUs (AMD EPYC).", "PBEsol+U relaxation, 2 runs (24 atoms, spin-polarised): 15 s (24 k-points, 7 steps) and 19 s (120 k-points, 2 steps) on 16 vCPUs (AMD EPYC).", "PBEsol+U single point with band energies, 2 runs (24 atoms, 120 k-points, spin-polarised): 21 s (bands at 26 k-points) and 29 s (bands at 75 k-points) on 16 vCPUs (AMD EPYC).", "PBEsol+U DFPT Γ-point phonons, permittivity and Born charges with their ground state (24 atoms, 72 k-points, further k-points of its own for the field's response, spin-polarised): 3.8 min on 16 vCPUs (AMD EPYC).", "Together these used 10 vCPU-hours."]}}